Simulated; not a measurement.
{"material": "amorphous HfTiO₄ on InGaAs₂", "family": "amorphous insulators on silicon, germanium and other cubic channels", "design": {"channel": "InGaAs2", "host": "Ti", "guest": "Hf", "share": 0.5, "nitrogen": 0}, "what": "one periodic stack of amorphous HfTiO₄ and InGaAs₂(001), with two interfaces", "formula": "Ga24Hf23In24Ti23As40O104", "method": "A stack is periodic, with two abrupt interfaces on InGaAs₂(001), and has no native oxide, interlayer, hydrogen or fixed charge. Both of the channel's faces end in Ga and In. The insulator has just enough extra anions to take the electrons of the faces' cut bonds. The channel is an unstrained, ordered cell of eight atoms, and not a random alloy. The insulator was melted and quenched between the faces by the learned potential PET-MAD, with every mass set to 25 u, under restraints that keep the channel whole, its back bonds free of anions, the anions apart and the film unpolarised. Then r²SCAN relaxed it for up to about eight steps at one k-point, with the channel's inner planes held, and lined up the two sides by the potentials at their atoms. The insulator's edges are medians over 6 cells of the glass alone, which PET-MAD quenched and r²SCAN relaxed. They are from PBE0 with 1/ε∞ of exact exchange, in one snapshot of PET-MAD's zero-point and 300 K vibrations. The channel's edges are HSE06's at r²SCAN's lattice, with the valence edge raised as spin–orbit coupling raises r²SCAN's. The code is our DFT code, but for the channel's lattice and spin–orbit shift and the glass's ε∞, which are VASP's.", "check_against_measurements": {"summary": "This method failed its check, against internal photoemission from one group on 12 channels and photoemission from seven groups on silicon. Between channels, a change in the insulator's conduction edge over the channel's valence edge was 0.68 eV off (root mean square), where 0.5 was allowed and predicting no change gives 0.70. A change of insulator was 0.69 eV off for electrons, against 0.64, and 0.87 for holes, against 0.92. Without silica, both were about twice as far off as predicting no change. Against internal photoemission, the conduction edges of insulators other than silica lay 0.5 eV too low on silicon, on average, and 0.5 eV too high on germanium. Barriers for holes were 0.7 eV too high on average, and Al₂O₃'s and HfO₂'s on silicon 0.9 to 2.3 eV too high. Nine of the alloy channels weren't compared, SiGe among them. The channel's gap, which the barrier for electrons subtracts, is unchecked, as are the density, the permittivity and the bonds.", "properties": {}}, "caveats": ["The potential feels no long-range field, and it sets where the ions near the interface end up, and so the interface's dipole. Melting eight pairs again in r²SCAN moved their mean barriers by up to 0.7 eV, and the standard errors leave that out.", "A stack has a gap if r²SCAN gives it over 0.3 eV at its one k-point. The others are averaged in, and the mean is unsound if they are the majority.", "By our own rule, a cell is partly crystallised if its cations' strongest Bragg peak is over half a perfect crystal's. Glassy ones have 0.15 to 0.4 of it, and some lie between.", "The hybrid's gaps of these glasses can miss those of real films by about 2 eV either way. Silica's is 9.9 eV against a measured 8.9 (Afanas'ev and Stesmans, 2000)."], "against_photoemission": "This very pair wasn't compared. In the check's HfO₂ on InGaAs₂, the insulator's conduction edge over the channel's valence edge is within 0.1 eV of one group's measured value, and the barrier for holes is 0.55 eV above what follows from that group's gap of the insulator. This design may miss by another amount.", "this_stack": {"electron_barrier_ev": 1.972, "hole_barrier_ev": 2.641, "r2scan_gap_at_one_k_point_ev": 1.391}, "mean_of_all_stacks": {"electron_barrier_ev": 1.813, "hole_barrier_ev": 2.796, "percent_with_a_gap": 100.0}, "partly_crystallised": false, "strongest_bragg_peak_of_the_cations": 0.224, "mean_atom_of_the_channel_faces": {"bonds_to_insulator_anions": 2.125, "bonds_to_insulator_cations": 0.25, "bonds_along_the_face": 0.0, "share_with_under_four_bonds": 0.062}, "largest_force_left_ev_angstrom": 0.133, "quench_ps": 13.8, "structure_from_learned_potential": {"lattice_angstrom": [[11.782, 0.0, 0.0], [0.0, 11.782, 0.0], [0.0, 0.0, 31.738]], "sites_fractional": [["Ga", 0.0263, 0.0192, 0.4566], ["In", 0.2291, 0.2547, 0.4687], ["Ga", 0.9633, 0.4647, 0.4562], ["In", 0.3081, 0.7728, 0.4778], ["Ga", 0.5028, 0.9962, 0.4446], ["In", 0.724, 0.204, 0.4654], ["Ga", 0.5269, 0.5137, 0.4669], ["In", 0.7306, 0.7333, 0.4731], ["As", 0.1164, 0.3786, 0.4151], ["As", 0.3745, 0.1393, 0.4169], ["As", 0.1353, 0.8646, 0.4246], ["As", 0.4038, 0.6367, 0.4202], ["As", 0.6163, 0.3641, 0.4218], ["As", 0.8858, 0.1221, 0.4145], ["As", 0.6286, 0.8606, 0.4124], ["As", 0.8765, 0.6296, 0.4213], ["Ga", 0.9997, 0.2508, 0.3701], ["In", 0.2472, 0.998, 0.3723], ["Ga", 0.0048, 0.7517, 0.3746], ["In", 0.2601, 0.5112, 0.3739], ["Ga", 0.4986, 0.2555, 0.3715], ["In", 0.754, 0.9987, 0.3691], ["Ga", 0.503, 0.7496, 0.3687], ["In", 0.7467, 0.4962, 0.3734], ["As", 0.1151, 0.125, 0.3248], ["As", 0.385, 0.375, 0.3248], ["As", 0.1151, 0.625, 0.3248], ["As", 0.385, 0.875, 0.3248], ["As", 0.6151, 0.125, 0.3248], ["As", 0.885, 0.375, 0.3248], ["As", 0.6151, 0.625, 0.3248], ["As", 0.885, 0.875, 0.3248], ["Ga", 0.0, 0.0, 0.2784], ["In", 0.25, 0.25, 0.2784], ["Ga", 0.0, 0.5, 0.2784], ["In", 0.25, 0.75, 0.2784], ["Ga", 0.5, 0.0, 0.2784], ["In", 0.75, 0.25, 0.2784], ["Ga", 0.5, 0.5, 0.2784], ["In", 0.75, 0.75, 0.2784], ["As", 0.1151, 0.375, 0.232], ["As", 0.385, 0.125, 0.232], ["As", 0.1151, 0.875, 0.232], ["As", 0.385, 0.625, 0.232], ["As", 0.6151, 0.375, 0.232], ["As", 0.885, 0.125, 0.232], ["As", 0.6151, 0.875, 0.232], ["As", 0.885, 0.625, 0.232], ["Ga", 0.0, 0.25, 0.1856], ["In", 0.25, 0.0, 0.1856], ["Ga", 0.0, 0.75, 0.1856], ["In", 0.25, 0.5, 0.1856], ["Ga", 0.5, 0.25, 0.1856], ["In", 0.75, 0.0, 0.1856], ["Ga", 0.5, 0.75, 0.1856], ["In", 0.75, 0.5, 0.1856], ["As", 0.1151, 0.125, 0.1392], ["As", 0.385, 0.375, 0.1392], ["As", 0.1151, 0.625, 0.1392], ["As", 0.385, 0.875, 0.1392], ["As", 0.6151, 0.125, 0.1392], ["As", 0.885, 0.375, 0.1392], ["As", 0.6151, 0.625, 0.1392], ["As", 0.885, 0.875, 0.1392], ["Ga", 0.9995, 0.9971, 0.0916], ["In", 0.2594, 0.2406, 0.0939], ["Ga", 0.9995, 0.4986, 0.0928], ["In", 0.2475, 0.7513, 0.0926], ["Ga", 0.4954, 0.0047, 0.0947], ["In", 0.7483, 0.2547, 0.0926], ["Ga", 0.5007, 0.4956, 0.0933], ["In", 0.747, 0.7589, 0.0921], ["As", 0.1273, 0.3723, 0.0531], ["As", 0.3899, 0.1248, 0.0422], ["As", 0.1145, 0.8683, 0.0415], ["As", 0.3876, 0.6233, 0.048], ["As", 0.6133, 0.3755, 0.0426], ["As", 0.8853, 0.129, 0.048], ["As", 0.6196, 0.9002, 0.0509], ["As", 0.8882, 0.6323, 0.0452], ["Ga", 0.0114, 0.2527, 0.0073], ["In", 0.27, 0.9782, 0.9992], ["Ga", 0.0277, 0.7161, 0.9947], ["In", 0.245, 0.506, 0.0042], ["Ga", 0.5205, 0.2327, 0.9922], ["In", 0.7467, 0.0309, 0.9964], ["Ga", 0.5034, 0.7666, 0.0126], ["In", 0.7083, 0.5548, 0.0088], ["O", 0.4411, 0.3364, 0.9605], ["O", 0.7399, 0.7397, 0.6449], ["O", 0.6191, 0.1321, 0.9683], ["O", 0.1035, 0.5865, 0.9795], ["O", 0.0723, 0.4808, 0.7818], ["O", 0.7051, 0.3683, 0.7225], ["O", 0.293, 0.6958, 0.7153], ["O", 0.2296, 0.9714, 0.9342], ["O", 0.8231, 0.1234, 0.9342], ["O", 0.873, 0.3389, 0.4692], ["Ti", 0.6868, 0.0934, 0.9046], ["Ti", 0.3667, 0.185, 0.589], ["O", 0.9626, 0.2954, 0.7743], ["O", 0.2322, 0.1383, 0.8399], ["Ti", 0.6759, 0.8007, 0.9369], ["O", 0.6575, 0.9465, 0.9104], ["O", 0.8535, 0.8891, 0.5973], ["O", 0.8522, 0.4495, 0.5832], ["Hf", 0.8328, 0.0066, 0.5472], ["Hf", 0.5333, 0.9844, 0.5344], ["Hf", 0.0355, 0.3523, 0.8342], ["O", 0.7682, 0.0851, 0.8527], ["O", 0.004, 0.7747, 0.9402], ["O", 0.5209, 0.6311, 0.683], ["O", 0.4839, 0.2846, 0.5852], ["O", 0.7758, 0.7014, 0.9138], ["O", 0.3964, 0.1089, 0.6379], ["O", 0.2067, 0.6882, 0.6226], ["Ti", 0.9113, 0.4159, 0.6441], ["O", 0.8851, 0.4061, 0.8546], ["O", 0.1233, 0.8792, 0.6275], ["Hf", 0.4428, 0.6282, 0.742], ["Ti", 0.0902, 0.0825, 0.5453], ["O", 0.398, 0.8525, 0.9808], ["O", 0.1388, 0.5048, 0.5781], ["Hf", 0.0853, 0.0389, 0.8249], ["O", 0.0183, 0.2642, 0.5511], ["O", 0.0086, 0.779, 0.8587], ["O", 0.604, 0.0681, 0.4838], ["Ti", 0.4779, 0.13, 0.6847], ["O", 0.9745, 0.554, 0.9091], ["O", 0.8011, 0.1688, 0.526], ["O", 0.4108, 0.0827, 0.5496], ["O", 0.4122, 0.4071, 0.8719], ["O", 0.8518, 0.6751, 0.7446], ["O", 0.0355, 0.3234, 0.9023], ["Hf", 0.929, 0.7664, 0.7984], ["Ti", 0.338, 0.3406, 0.9191], ["O", 0.6144, 0.5858, 0.758], ["O", 0.426, 0.0343, 0.795], ["Ti", 0.9206, 0.6897, 0.8967], ["O", 0.2648, 0.7591, 0.9081], ["O", 0.419, 0.4598, 0.5025], ["O", 0.6311, 0.597, 0.5016], ["O", 0.0072, 0.1816, 0.8435], ["O", 0.2388, 0.611, 0.4984], ["O", 0.7008, 0.3826, 0.5288], ["O", 0.1252, 0.1199, 0.4871], ["O", 0.5104, 0.9963, 0.7096], ["O", 0.4087, 0.455, 0.7473], ["Ti", 0.294, 0.5064, 0.5305], ["Hf", 0.9777, 0.1564, 0.9119], ["O", 0.364, 0.1861, 0.7224], ["O", 0.6862, 0.9318, 0.7876], ["O", 0.2367, 0.9655, 0.6938], ["Ti", 0.0505, 0.4443, 0.9398], ["O", 0.1727, 0.4731, 0.7111], ["O", 0.6692, 0.9891, 0.5735], ["O", 0.0589, 0.1566, 0.9658], ["O", 0.5318, 0.8261, 0.5623], ["O", 0.2009, 0.9327, 0.8506], ["O", 0.6179, 0.4609, 0.6227], ["O", 0.3117, 0.7727, 0.5498], ["O", 0.2992, 0.5915, 0.7902], ["O", 0.7644, 0.8667, 0.9755], ["O", 0.9601, 0.3826, 0.978], ["Ti", 0.7906, 0.2919, 0.7664], ["Hf", 0.9767, 0.9554, 0.6378], ["Hf", 0.6888, 0.5207, 0.5604], ["O", 0.075, 0.7419, 0.7766], ["O", 0.5861, 0.2046, 0.8872], ["Hf", 0.2512, 0.8087, 0.6696], ["O", 0.0539, 0.3726, 0.6294], ["O", 0.2176, 0.417, 0.9465], ["O", 0.6167, 0.6862, 0.983], ["Hf", 0.15, 0.5425, 0.6473], ["Ti", 0.6404, 0.6174, 0.6504], ["O", 0.3136, 0.1913, 0.9135], ["Ti", 0.7429, 0.5395, 0.7391], ["O", 0.0487, 0.7332, 0.5541], ["Ti", 0.4264, 0.7279, 0.5867], ["O", 0.7515, 0.8522, 0.5206], ["O", 0.0309, 0.0072, 0.8897], ["O", 0.8493, 0.652, 0.8375], ["O", 0.0212, 0.0678, 0.6821], ["Ti", 0.7947, 0.0316, 0.8015], ["O", 0.2189, 0.3608, 0.5224], ["O", 0.9338, 0.9435, 0.8017], ["O", 0.5938, 0.6558, 0.5943], ["O", 0.8007, 0.1381, 0.7603], ["O", 0.9596, 0.9888, 0.5072], ["Hf", 0.1254, 0.8536, 0.9003], ["Hf", 0.3222, 0.163, 0.7864], ["O", 0.4739, 0.7765, 0.7682], ["O", 0.236, 0.3224, 0.7721], ["Ti", 0.1668, 0.8062, 0.575], ["Hf", 0.9715, 0.586, 0.565], ["Hf", 0.7079, 0.8013, 0.5823], ["O", 0.8105, 0.4639, 0.7822], ["O", 0.9682, 0.0646, 0.585], ["Hf", 0.1594, 0.6129, 0.7527], ["O", 0.9512, 0.4208, 0.7014], ["O", 0.922, 0.8498, 0.6813], ["Hf", 0.5264, 0.9307, 0.7662], ["Hf", 0.8666, 0.3302, 0.5317], ["O", 0.6876, 0.2864, 0.8061], ["O", 0.8028, 0.654, 0.5609], ["O", 0.0771, 0.6618, 0.6933], ["O", 0.6265, 0.1778, 0.6752], ["O", 0.4176, 0.9717, 0.8884], ["Ti", 0.2926, 0.0525, 0.8873], ["Ti", 0.3944, 0.8375, 0.9206], ["O", 0.5226, 0.7655, 0.9162], ["O", 0.1898, 0.4069, 0.8511], ["O", 0.1558, 0.081, 0.7662], ["O", 0.2867, 0.3298, 0.6042], ["O", 0.3134, 0.4814, 0.6584], ["Ti", 0.1421, 0.331, 0.576], ["O", 0.7699, 0.5515, 0.6795], ["O", 0.3923, 0.5623, 0.5788], ["O", 0.1994, 0.1655, 0.5733], ["Hf", 0.9026, 0.689, 0.6824], ["O", 0.431, 0.2842, 0.808], ["Hf", 0.3189, 0.3605, 0.7085], ["Ti", 0.0622, 0.3648, 0.7359], ["Hf", 0.3179, 0.4292, 0.8133], ["O", 0.9663, 0.5815, 0.632], ["O", 0.1586, 0.9448, 0.5493], ["Ti", 0.1528, 0.0929, 0.7075], ["Ti", 0.6549, 0.3238, 0.6689], ["Hf", 0.4345, 0.4221, 0.6174], ["O", 0.6466, 0.4717, 0.8568], ["O", 0.7963, 0.3128, 0.6455], ["O", 0.4358, 0.9039, 0.4864], ["O", 0.3902, 0.806, 0.6337], ["O", 0.9662, 0.4909, 0.514], ["O", 0.4747, 0.3337, 0.673], ["Hf", 0.5623, 0.3246, 0.8476], ["O", 0.1546, 0.2557, 0.7028], ["Ti", 0.7849, 0.5049, 0.8377]]}, "structure_after_r2scan": {"lattice_angstrom": [[11.782, 0.0, 0.0], [0.0, 11.782, 0.0], [0.0, 0.0, 31.738]], "sites_fractional": [["Ga", 0.0201, 0.0211, 0.4558], ["In", 0.2281, 0.2521, 0.469], ["Ga", 0.9611, 0.4635, 0.4556], ["In", 0.2993, 0.7737, 0.4763], ["Ga", 0.4997, 0.9933, 0.4431], ["In", 0.7147, 0.2082, 0.4659], ["Ga", 0.5214, 0.5167, 0.4646], ["In", 0.7281, 0.7308, 0.4737], ["As", 0.1149, 0.3763, 0.4154], ["As", 0.3736, 0.1392, 0.4169], ["As", 0.1291, 0.8646, 0.4246], ["As", 0.3996, 0.6397, 0.419], ["As", 0.6113, 0.3657, 0.4206], ["As", 0.8804, 0.1268, 0.4152], ["As", 0.628, 0.8589, 0.4125], ["As", 0.8759, 0.6298, 0.4213], ["Ga", 0.9984, 0.2498, 0.3703], ["In", 0.2456, 0.9969, 0.3727], ["Ga", 0.0029, 0.7511, 0.3738], ["In", 0.2582, 0.5093, 0.3743], ["Ga", 0.4973, 0.2537, 0.3707], ["In", 0.754, 0.9986, 0.3696], ["Ga", 0.5028, 0.7502, 0.3681], ["In", 0.7464, 0.496, 0.3735], ["As", 0.1151, 0.125, 0.3248], ["As", 0.385, 0.375, 0.3248], ["As", 0.1151, 0.625, 0.3248], ["As", 0.385, 0.875, 0.3248], ["As", 0.6151, 0.125, 0.3248], ["As", 0.885, 0.375, 0.3248], ["As", 0.6151, 0.625, 0.3248], ["As", 0.885, 0.875, 0.3248], ["Ga", 0.0, 0.0, 0.2784], ["In", 0.25, 0.25, 0.2784], ["Ga", 0.0, 0.5, 0.2784], ["In", 0.25, 0.75, 0.2784], ["Ga", 0.5, 0.0, 0.2784], ["In", 0.75, 0.25, 0.2784], ["Ga", 0.5, 0.5, 0.2784], ["In", 0.75, 0.75, 0.2784], ["As", 0.1151, 0.375, 0.232], ["As", 0.385, 0.125, 0.232], ["As", 0.1151, 0.875, 0.232], ["As", 0.385, 0.625, 0.232], ["As", 0.6151, 0.375, 0.232], ["As", 0.885, 0.125, 0.232], ["As", 0.6151, 0.875, 0.232], ["As", 0.885, 0.625, 0.232], ["Ga", 0.0, 0.25, 0.1856], ["In", 0.25, 0.0, 0.1856], ["Ga", 0.0, 0.75, 0.1856], ["In", 0.25, 0.5, 0.1856], ["Ga", 0.5, 0.25, 0.1856], ["In", 0.75, 0.0, 0.1856], ["Ga", 0.5, 0.75, 0.1856], ["In", 0.75, 0.5, 0.1856], ["As", 0.1151, 0.125, 0.1392], ["As", 0.385, 0.375, 0.1392], ["As", 0.1151, 0.625, 0.1392], ["As", 0.385, 0.875, 0.1392], ["As", 0.6151, 0.125, 0.1392], ["As", 0.885, 0.375, 0.1392], ["As", 0.6151, 0.625, 0.1392], ["As", 0.885, 0.875, 0.1392], ["Ga", 0.9989, 0.9983, 0.0913], ["In", 0.2591, 0.2415, 0.0935], ["Ga", 0.9988, 0.4992, 0.0928], ["In", 0.2463, 0.7523, 0.0922], ["Ga", 0.4958, 0.0048, 0.0941], ["In", 0.7483, 0.2544, 0.0921], ["Ga", 0.4999, 0.496, 0.093], ["In", 0.748, 0.758, 0.092], ["As", 0.1256, 0.3731, 0.0527], ["As", 0.39, 0.1251, 0.0414], ["As", 0.1115, 0.8678, 0.0405], ["As", 0.3863, 0.6233, 0.0475], ["As", 0.6118, 0.3754, 0.0421], ["As", 0.8849, 0.1289, 0.0468], ["As", 0.6208, 0.8998, 0.0503], ["As", 0.8867, 0.6302, 0.0442], ["Ga", 0.0095, 0.2559, 0.0064], ["In", 0.2692, 0.9772, 0.9988], ["Ga", 0.0249, 0.7146, 0.9937], ["In", 0.2423, 0.5063, 0.0036], ["Ga", 0.5211, 0.2325, 0.9915], ["In", 0.7459, 0.0301, 0.9947], ["Ga", 0.5015, 0.7679, 0.0125], ["In", 0.7067, 0.554, 0.0069], ["O", 0.4416, 0.3357, 0.9591], ["O", 0.731, 0.7371, 0.6438], ["O", 0.6189, 0.1322, 0.9671], ["O", 0.1021, 0.5862, 0.9775], ["O", 0.0649, 0.4777, 0.7802], ["O", 0.6938, 0.3665, 0.7222], ["O", 0.2819, 0.6951, 0.7131], ["O", 0.2247, 0.9712, 0.934], ["O", 0.8226, 0.1234, 0.9316], ["O", 0.8703, 0.3377, 0.4682], ["Ti", 0.6854, 0.0925, 0.903], ["Ti", 0.3575, 0.1852, 0.5868], ["O", 0.9544, 0.2951, 0.7732], ["O", 0.2338, 0.1334, 0.8382], ["Ti", 0.6758, 0.7992, 0.9372], ["O", 0.6557, 0.9468, 0.911], ["O", 0.8435, 0.8904, 0.5975], ["O", 0.8429, 0.4484, 0.5819], ["Hf", 0.825, 0.0075, 0.547], ["Hf", 0.5237, 0.9856, 0.5324], ["Hf", 0.0325, 0.351, 0.833], ["O", 0.7615, 0.0809, 0.8499], ["O", 0.0028, 0.7728, 0.939], ["O", 0.5102, 0.6291, 0.6819], ["O", 0.4706, 0.2895, 0.5816], ["O", 0.7735, 0.6985, 0.9138], ["O", 0.393, 0.1058, 0.6345], ["O", 0.1959, 0.6886, 0.6229], ["Ti", 0.901, 0.4133, 0.643], ["O", 0.8808, 0.402, 0.8528], ["O", 0.1159, 0.8793, 0.6273], ["Hf", 0.4322, 0.6272, 0.7408], ["Ti", 0.0816, 0.082, 0.5441], ["O", 0.3981, 0.8539, 0.9797], ["O", 0.1276, 0.5034, 0.5786], ["Hf", 0.0844, 0.0365, 0.8237], ["O", 0.012, 0.2635, 0.55], ["O", 0.0011, 0.7834, 0.8578], ["O", 0.5987, 0.0669, 0.483], ["Ti", 0.4704, 0.1218, 0.6827], ["O", 0.9737, 0.5533, 0.9064], ["O", 0.7932, 0.1702, 0.526], ["O", 0.4022, 0.0881, 0.5458], ["O", 0.409, 0.4067, 0.8706], ["O", 0.8375, 0.6769, 0.7441], ["O", 0.035, 0.3243, 0.9007], ["Hf", 0.9194, 0.7687, 0.7981], ["Ti", 0.3374, 0.3412, 0.9185], ["O", 0.6009, 0.5848, 0.7596], ["O", 0.4315, 0.0353, 0.7918], ["Ti", 0.918, 0.6898, 0.8957], ["O", 0.264, 0.7594, 0.907], ["O", 0.4121, 0.4595, 0.4993], ["O", 0.6236, 0.5976, 0.5006], ["O", 0.008, 0.1807, 0.8417], ["O", 0.2305, 0.611, 0.497], ["O", 0.6949, 0.3836, 0.5258], ["O", 0.1205, 0.1193, 0.4865], ["O", 0.5074, 0.9876, 0.706], ["O", 0.4014, 0.4529, 0.7454], ["Ti", 0.2893, 0.5057, 0.5279], ["Hf", 0.9788, 0.1575, 0.911], ["O", 0.3611, 0.1843, 0.7202], ["O", 0.6881, 0.9255, 0.7839], ["O", 0.2366, 0.9682, 0.6915], ["Ti", 0.0499, 0.4462, 0.9385], ["O", 0.1643, 0.4701, 0.7102], ["O", 0.6598, 0.9878, 0.5718], ["O", 0.0573, 0.1593, 0.965], ["O", 0.5236, 0.8258, 0.56], ["O", 0.1981, 0.9293, 0.8495], ["O", 0.608, 0.461, 0.6211], ["O", 0.3022, 0.7716, 0.5489], ["O", 0.2929, 0.5902, 0.7881], ["O", 0.7702, 0.8664, 0.9733], ["O", 0.9585, 0.3848, 0.9763], ["Ti", 0.7831, 0.2924, 0.7652], ["Hf", 0.9686, 0.9548, 0.6375], ["Hf", 0.6811, 0.5191, 0.559], ["O", 0.0635, 0.7375, 0.7763], ["O", 0.5826, 0.2039, 0.8864], ["Hf", 0.248, 0.8106, 0.6677], ["O", 0.0427, 0.3691, 0.6286], ["O", 0.2171, 0.4173, 0.9455], ["O", 0.6156, 0.6897, 0.9825], ["Hf", 0.1401, 0.5428, 0.6469], ["Ti", 0.6301, 0.616, 0.6492], ["O", 0.3099, 0.1919, 0.9128], ["Ti", 0.73, 0.5427, 0.7394], ["O", 0.0383, 0.7331, 0.5537], ["Ti", 0.4203, 0.7275, 0.5843], ["O", 0.7481, 0.8526, 0.52], ["O", 0.0333, 0.0092, 0.889], ["O", 0.8453, 0.6509, 0.8368], ["O", 0.0166, 0.0645, 0.6823], ["Ti", 0.792, 0.0304, 0.7986], ["O", 0.2134, 0.3607, 0.5226], ["O", 0.9321, 0.946, 0.7999], ["O", 0.585, 0.6556, 0.5928], ["O", 0.7929, 0.1388, 0.7579], ["O", 0.9528, 0.9932, 0.5069], ["Hf", 0.1238, 0.8531, 0.8996], ["Hf", 0.3228, 0.1611, 0.7849], ["O", 0.4654, 0.7775, 0.7649], ["O", 0.2338, 0.3191, 0.7711], ["Ti", 0.1574, 0.8057, 0.5741], ["Hf", 0.9627, 0.5854, 0.5645], ["Hf", 0.7, 0.8027, 0.5812], ["O", 0.8012, 0.4653, 0.781], ["O", 0.9614, 0.064, 0.5848], ["Hf", 0.1499, 0.6109, 0.7515], ["O", 0.9408, 0.4172, 0.7004], ["O", 0.9149, 0.8465, 0.6802], ["Hf", 0.527, 0.9274, 0.7633], ["Hf", 0.861, 0.3301, 0.5303], ["O", 0.6821, 0.2856, 0.8054], ["O", 0.7939, 0.6537, 0.5587], ["O", 0.0626, 0.6546, 0.6937], ["O", 0.6161, 0.1762, 0.6745], ["O", 0.4149, 0.9724, 0.8884], ["Ti", 0.2892, 0.0525, 0.8873], ["Ti", 0.3942, 0.8364, 0.9199], ["O", 0.5219, 0.7646, 0.914], ["O", 0.1864, 0.4084, 0.8489], ["O", 0.1551, 0.0776, 0.765], ["O", 0.2765, 0.3269, 0.606], ["O", 0.3033, 0.4826, 0.6571], ["Ti", 0.1345, 0.3309, 0.5759], ["O", 0.7566, 0.5498, 0.6797], ["O", 0.3845, 0.5614, 0.5765], ["O", 0.1915, 0.1654, 0.5722], ["Hf", 0.8909, 0.687, 0.682], ["O", 0.4292, 0.2825, 0.8067], ["Hf", 0.3113, 0.3589, 0.7068], ["Ti", 0.0535, 0.3627, 0.7344], ["Hf", 0.3153, 0.4277, 0.8118], ["O", 0.954, 0.5788, 0.6315], ["O", 0.15, 0.9434, 0.5488], ["Ti", 0.1489, 0.0914, 0.7066], ["Ti", 0.6428, 0.3231, 0.6689], ["Hf", 0.4241, 0.4227, 0.6161], ["O", 0.6453, 0.4688, 0.8581], ["O", 0.7841, 0.3121, 0.6446], ["O", 0.4289, 0.9034, 0.4849], ["O", 0.3851, 0.8042, 0.6319], ["O", 0.9592, 0.4916, 0.5136], ["O", 0.4676, 0.337, 0.671], ["Hf", 0.5587, 0.3238, 0.8474], ["O", 0.149, 0.2539, 0.7018], ["Ti", 0.7814, 0.5032, 0.8374]]}, "definitions": "The barrier for holes is the channel's valence edge less the insulator's, and that for electrons is the insulator's conduction edge less the channel's. By our own rule, the glass's valence edge passes over one filled level for every 20 anions, which in oxides usually puts it 0.2 to 0.7 eV under the highest, and with nitrogen can put it further. Its conduction edge passes over up to as many empty levels that are spread over fewer than ten atoms.", "run_times": ["r²SCAN and HSE06 on the channel's crystal in our DFT code (8 atoms): 279 s on 16 vCPUs (AMD EPYC).", "melt, quench and vibrations of the glass with PET-MAD, 6 runs (102 atoms): 2,140 to 2,190 s each on 4 vCPUs (AMD EPYC).", "r²SCAN relaxation of the glass in our DFT code, 6 runs (102 atoms): 198 to 529 s each on 16 vCPUs (AMD EPYC, Intel Xeon).", "levels of the glass in our DFT code, once with HSE06 and twice with dielectric-dependent PBE0, 6 runs (102 atoms): 435 to 1,007 s each on 16 vCPUs (AMD EPYC, Intel Xeon).", "melt and quench of the insulator on the channel with PET-MAD, 10 runs (238 atoms): 648 to 1,437 s each on 16 vCPUs (AMD EPYC, Intel Xeon).", "r²SCAN relaxation of the stack in our DFT code, 10 runs (238 atoms): 270 to 818 s each on 16 vCPUs (AMD EPYC, Intel Xeon)."]}